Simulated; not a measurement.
{"formula": "Zr4VFe5", "space_group": "P4/mmm", "property": "magnetic ground state among collinear orders", "method": {"name": "r²SCAN", "program": "dft", "known_error": "On metals of V to Ni other than oxides and halides in our tests, it told rightly whether a magnet has a net moment or is an antiferromagnet in 82 of 96, made strong magnets' net moments 14% too large on average, and gave moments to 13 of 22 that have no magnetic order. Its competing phases and elements may have used any of our builds. Put on one zero, their energies agreed within 0.13 meV per atom in nine of ten, but about one magnetic run in fifty ended in another state."}, "notes": ["The moments are spins alone, and a site's is that within a sphere whose radius is about 0.4 of its atom's shortest bond.", "A label such as Zr1 counts that element's sites, in the structure's order.", "The polarisation is averaged over about 0.1 eV.", "Moments that are too large can reverse the polarisation's sign, as they do in iron.", "r²SCAN puts the magnetic metals Cr, Fe and Co too low in energy beside many of their compounds, so one that has been made can seem unstable, most of all where that element is among its competing phases.", "In our tests r²SCAN made most magnetic metals' net moments too large, a few by over half. A weak moment can be several times too large, and even a large one may not be real."], "caution": "Some of these results are doubtful; see the notes after them.", "values": {"magnetic_order": "ferrimagnetic", "kind_of_order_is_decided_in_this_method": false, "net_moment_μB_per_formula_unit": 2.65, "magnetisation_T": 0.2, "site_moments_μB": {"Zr1": -0.51, "Zr2": -0.03, "V": -1.85, "Fe1": -1.41, "Fe2": 2.6, "Fe3": 1.7}, "spin_polarisation_at_fermi_level_percent": 1, "list_of_orders": [{"order": "Fe opposed to V (spins opposed in all of the Fe2–V pairs at 2.62 Å, none of the Fe1–Fe3 pairs at 3.27 Å, none of the Fe2–Fe3 pairs at 3.34 Å and none of the Fe1–Fe2 pairs at 6.61 Å)", "energy_meV_per_magnetic_atom": 0}, {"order": "the ground state's order (spins opposed in all of the Fe2–V pairs at 2.62 Å, all of the Fe1–Fe3 pairs at 3.27 Å, none of the Fe2–Fe3 pairs at 3.34 Å and all of the Fe1–Fe2 pairs at 6.61 Å)", "energy_meV_per_magnetic_atom": 1.2}, {"order": "spins opposed in all of the Fe2–V pairs at 2.62 Å, half of the Fe1–Fe3 pairs at 3.27 Å, half of the Fe2–Fe3 pairs at 3.34 Å and none of the Fe1–Fe2 pairs at 6.61 Å", "energy_meV_per_magnetic_atom": 14.9}]}, "structure": {"cell": {"a": 3.157, "c": 15.882}, "sites": [["Zr", "2g", 0, 0, 0.1974], ["Zr", "2g", 0, 0, 0.4], ["V", "1a", 0, 0, 0], ["Fe", "1d", 0.5, 0.5, 0.5], ["Fe", "2h", 0.5, 0.5, 0.0866], ["Fe", "2h", 0.5, 0.5, 0.2982]], "relaxed_in": "r²SCAN", "starting_structure": "a guess, made by putting other elements into a known structure and scaling its cell"}, "ground_state": {"method": "r²SCAN", "program": "dft", "energy_above_hull_meV_per_atom": 140}, "notes_on_the_results": {"notes": ["By their coarse meshes of k-points, the list's energies can be several meV off.", "The magnetic order is undecided, since the lowest states are too close to rank with confidence. One of them has a net moment of 4.0 μB per formula unit, and the values are for another. Spins are opposed in all of the Fe2–V pairs at 2.62 Å and in none of the Fe2–Fe2 pairs at 2.75 Å.", "This is the lowest state found from 38 collinear starts. The list's distances and energies, per V or Fe atom, are from rougher runs with fewer k-points, on the structure relaxed from parallel spins. With the two compared states relaxed and with the full k-points, this state lies 1.0 meV per V or Fe atom below the state that parallel spins led to. The order that is lowest in the list ends 1.0 meV per V or Fe atom above this one. Some spins of a parallel start turned over by themselves, so there is no relaxed parallel state to compare with. The list leaves out further states, from +26 up."]}}